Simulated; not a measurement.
{"material": "amorphous SiO₂/largely crystalline HfO₂ with an oxide layer of 50% Al and 50% Dy, at 3.6×10¹⁴ cations/cm²", "family": "thinner and thicker dipole layers between amorphous silica and largely crystalline hafnia", "design": {"dopant": "Al", "codopant": "Dy", "share": 50, "cations": 4}, "added_cations_1e14_per_cm2": {"Al": 1.81, "Dy": 1.81}, "method": "Learned potentials made this structure. NEP89 quenched the two films, and PET-MAD relaxed them, and then, with every mass set to 25 u, melted the middle of the stack at 5000 K, held it at 3200 K for 4.5 ps, cooled it to 1400 K in 9 ps and then to 100 K, and relaxed it. r²SCAN in our DFT code at 500 eV (PAW, Γ point, dipole correction) then relaxed it for up to 12 steps, towards 0.12 eV/Å. Atoms tagged 0 stayed where the potentials put them, and those tagged 2 moved as one body. The undoped stacks' and crystalline oxides' values were calculated beforehand in our DFT code, with the same PAW files. A threshold shift is the vacuum step of a blank, which is the same stack with a layer of HfO₂, less this stack's. The learned potential is poor for open 4f shells, so it melted Y in place of Dy, and only the DFT relaxation tells the two apart. There Dy is trivalent, with its 4f electrons held in the core, so their levels are left out of the gap. The blank's layer has as many cations as this one. What HSE06 adds to the blank is taken from a blank with eight. No cell was tested for whether bonds still join the silica to the hafnia.", "check_against_measurements": "At this dose the method failed its check. With La, Al and Y, mean shifts from the blank were 0.165 V off, where predicting no shift gives 0.166, though the three came out in the measured order. From the stack with no layer, which wasn't the check's zero, they were 0.05 V off. The measured values were interpolated or scaled from other doses, and the other elements and quantities are unchecked at this one. Measured with Al alone, in other stacks: +40 mV for each 10¹⁴/cm² (Suarez-Segovia et al., IEEE Electron Device Letters), and +0.12 V for 0.56 nm of its oxide (Zheng et al., IEEE Transactions on Electron Devices, 2022). Measured with Dy alone, in other stacks: about −0.25 V from a 1 nm cap, of which an unknown share reached the interface (Van Elshocht et al., Journal of Vacuum Science and Technology B 27, 209, 2009).", "limits": "There is no silicon channel, gate metal or fixed charge, and the layer was put at the interface by hand. The potentials have no explicit long-range electrostatics. PET-MAD's energies favour large dipoles more than r²SCAN's do, so it probably exaggerates differences between layers. The slab's free faces can set its gap. The melt's height is fixed by an assumed volume for each oxide, which the added thickness mostly repeats.", "note": "This is one small glass. Its step scatters from glass to glass by 0.6 to 1.2 V, depending on the layer, so only the mean of many is a prediction. A state's shares are as our DFT code divides it among the atoms, and another division would give other shares.", "caution": "Some of these results are doubtful; see the notes after them.", "zero_of_the_shifts": "The blank only adds HfO₂ to HfO₂, which should shift nothing, yet its vacuum step lies 0.21 ± 0.05 V from that of the stack with no layer, for an unknown cause. So the zero of these shifts is unsure by about that much, and those from the blank were mostly more negative than the measured ones. This layer's mean shift is negative from the blank and positive from the stack with no layer, so the calculation doesn't show which way it moves a threshold.", "threshold_shift_of_all_cells_V": {"mean": -0.112, "standard_error": 0.088, "cells": 124, "mean_from_the_stack_with_no_layer": 0.103}, "r2SCAN": {"vacuum_step_hafnia_less_silica_eV": -0.767, "slab_gap_eV": 4.553, "highest_filled_state_shares": {"Si": 0.0, "O": 0.95, "Hf": 0.05, "Al": 0.0, "Dy": 0.0}, "lowest_empty_state_shares": {"Si": 0.01, "O": 0.43, "Hf": 0.54, "Al": 0.01, "Dy": 0.01}, "threshold_shift_V": -0.834, "largest_force_left_eV_per_angstrom": 0.223, "dopants": {"Al": {"effective_coordination_number": 4.27, "oxygen_bond_angstrom": 1.818, "share_of_its_oxygens_on_Si": 0.33, "share_of_its_oxygens_on_Hf": 0.78}, "Dy": {"effective_coordination_number": 4.67, "oxygen_bond_angstrom": 2.231, "share_of_its_oxygens_on_Si": 0.62, "share_of_its_oxygens_on_Hf": 0.5}}, "Si_O_Si_bridges": 42, "oxygens_on_one_Si": 12, "O_O_bonds": 0}, "structure_from_the_learned_potentials": {"cell_angstrom": [10.5, 10.5, 28.0], "elements": "Si Si O O Si O O Si O Si Si Si O O O O Si Si O O O O Si O O O O O Si O Si O O O O O Si O Si O Si O O O O O O O O O Si O Si Si Si Si O Si O O O O O Si Si O O O O O O Si O O O O O O Hf O O O O O Hf O O Hf O Hf O O Hf O O O Hf Hf O Hf Hf O O Hf O O O O Hf Hf O Hf Hf Hf O O O O Hf O O O O O O O Hf O Hf Hf O O Hf O O O O Hf Hf Hf O Hf O O Al O O O Dy Al O O O Dy", "tags": "1001111011100101110100101010010110101001110001111110100011100001001110101122122121122222211111211212222112122221212111122211111121222121212111221111111111", "positions_angstrom": [[7.942, 2.248, 11.661], [10.06, 7.42, 6.464], [2.42, 7.739, 7.603], [3.704, 8.484, 10.022], [9.632, 4.583, 15.597], [0.725, 3.38, 9.766], [6.054, 5.584, 10.266], [6.4, 3.985, 7.011], [5.379, 10.387, 10.717], [1.279, 2.506, 14.067], [7.608, 0.925, 14.504], [7.18, 6.887, 6.158], [9.618, 8.591, 7.516], [0.582, 1.056, 14.341], [2.889, 2.609, 8.527], [0.678, 9.654, 10.171], [0.274, 3.549, 11.336], [7.286, 4.641, 9.798], [6.654, 5.325, 6.068], [9.477, 2.615, 11.58], [2.307, 5.9, 5.807], [6.117, 7.909, 5.427], [4.811, 5.185, 11.257], [0.992, 3.598, 7.001], [3.945, 4.261, 10.233], [8.722, 7.001, 5.598], [10.12, 7.459, 10.579], [6.251, 1.048, 8.574], [8.091, 9.01, 7.881], [5.104, 4.408, 12.646], [3.432, 8.661, 8.453], [2.744, 0.478, 10.737], [2.845, 2.544, 14.406], [0.709, 1.144, 8.448], [7.123, 3.356, 10.805], [4.889, 4.062, 7.58], [9.378, 6.216, 11.261], [2.571, 5.163, 8.281], [4.986, 8.916, 6.052], [10.36, 9.139, 12.688], [1.674, 0.191, 9.464], [6.008, 0.8, 14.892], [0.806, 8.001, 5.56], [0.138, 6.085, 7.225], [6.625, 2.439, 6.43], [8.152, 1.355, 15.962], [7.711, 0.862, 10.909], [8.442, 6.884, 12.408], [7.462, 2.056, 13.235], [8.615, 5.461, 10.074], [3.225, 7.661, 12.611], [2.778, 10.134, 8.446], [0.513, 8.548, 11.353], [1.266, 2.675, 8.336], [3.678, 4.028, 8.647], [6.469, 0.862, 6.95], [10.45, 5.088, 11.758], [3.898, 9.825, 10.979], [9.004, 5.601, 14.55], [7.447, 4.266, 8.21], [7.717, 10.283, 6.894], [4.834, 8.659, 7.659], [3.55, 8.438, 5.366], [6.718, 0.166, 9.867], [1.484, 5.181, 7.055], [7.299, 7.582, 7.644], [1.255, 2.993, 12.495], [7.616, 9.417, 9.366], [8.041, 0.912, 18.785], [5.354, 0.035, 6.025], [4.233, 6.598, 11.834], [2.321, 7.546, 5.988], [10.411, 8.531, 15.295], [5.117, 6.286, 16.7], [3.648, 4.381, 22.583], [6.093, 7.875, 22.631], [7.721, 4.311, 18.941], [6.413, 6.123, 20.819], [7.53, 0.875, 21.099], [2.261, 6.194, 17.08], [3.692, 6.12, 20.623], [0.403, 3.628, 15.061], [2.462, 7.997, 18.88], [8.946, 9.623, 20.622], [7.53, 4.374, 21.105], [8.9, 7.876, 22.58], [3.647, 0.876, 22.574], [2.281, 7.872, 21.1], [6.088, 0.871, 22.624], [1.346, 4.153, 17.476], [5.112, 0.743, 18.708], [5.857, 2.549, 17.258], [8.689, 7.548, 14.242], [7.696, 6.185, 17.094], [8.894, 0.877, 22.575], [1.813, 7.707, 11.844], [1.239, 8.181, 17.036], [10.194, 6.123, 22.208], [8.471, 10.113, 14.067], [2.281, 4.374, 21.105], [4.946, 9.621, 22.202], [6.412, 2.625, 20.816], [1.166, 9.624, 20.821], [6.419, 4.528, 17.076], [0.308, 2.248, 17.622], [6.092, 4.37, 22.634], [10.235, 7.713, 18.295], [8.94, 2.628, 20.622], [4.944, 6.122, 22.21], [2.278, 0.875, 21.103], [3.691, 2.631, 20.624], [9.124, 6.014, 18.492], [7.533, 7.873, 21.104], [4.147, 2.565, 18.548], [1.162, 6.123, 20.813], [2.493, 9.822, 16.907], [5.747, 4.234, 15.21], [5.025, 7.829, 18.745], [9.024, 2.743, 18.385], [8.898, 4.381, 22.58], [3.694, 9.621, 20.618], [1.161, 2.624, 20.813], [0.237, 10.116, 17.706], [3.305, 7.199, 14.133], [2.552, 4.4, 19.012], [10.314, 4.353, 18.858], [9.064, 9.486, 18.522], [7.792, 9.416, 17.008], [10.193, 9.622, 22.21], [3.778, 6.208, 18.429], [0.843, 7.871, 22.63], [0.837, 0.875, 22.632], [4.943, 2.624, 22.209], [4.975, 4.497, 18.531], [0.841, 4.371, 22.631], [7.768, 7.828, 19.007], [3.65, 7.874, 22.573], [3.887, 9.602, 18.462], [10.192, 2.624, 22.207], [6.448, 7.849, 17.246], [2.548, 0.828, 19.027], [6.489, 0.618, 17.037], [6.417, 9.622, 20.811], [8.94, 6.125, 20.622], [1.542, 0.896, 17.548], [6.866, 7.576, 14.942], [5.244, 9.499, 16.871], [8.553, 3.769, 16.543], [4.924, 2.656, 14.049], [10.273, 10.025, 14.196], [2.718, 2.522, 17.142], [10.391, 5.53, 16.697], [3.838, 9.19, 12.463], [5.195, 6.187, 14.381]]}, "structure_after_r2SCAN": {"cell_angstrom": [10.5, 10.5, 28.0], "elements": "Si Si O O Si O O Si O Si Si Si O O O O Si Si O O O O Si O O O O O Si O Si O O O O O Si O Si O Si O O O O O O O O O Si O Si Si Si Si O Si O O O O O Si Si O O O O O O Si O O O O O O Hf O O O O O Hf O O Hf O Hf O O Hf O O O Hf Hf O Hf Hf O O Hf O O O O Hf Hf O Hf Hf Hf O O O O Hf O O O O O O O Hf O Hf Hf O O Hf O O O O Hf Hf Hf O Hf O O Al O O O Dy Al O O O Dy", "tags": "1001111011100101110100101010010110101001110001111110100011100001001110101122122121122222211111211212222112122221212111122211111121222121212111221111111111", "positions_angstrom": [[8.192, 2.293, 11.63], [10.06, 7.42, 6.464], [2.42, 7.739, 7.603], [3.682, 8.475, 10.022], [10.019, 4.758, 15.253], [0.729, 3.471, 9.663], [6.109, 5.561, 10.215], [6.4, 3.985, 7.011], [5.389, 10.348, 10.666], [1.647, 2.589, 13.835], [8.046, 1.124, 14.474], [7.18, 6.887, 6.158], [9.618, 8.591, 7.516], [1.008, 1.103, 14.116], [2.889, 2.609, 8.527], [0.734, 9.619, 10.174], [0.346, 3.495, 11.234], [7.407, 4.732, 9.755], [6.654, 5.325, 6.068], [9.771, 2.298, 11.42], [2.307, 5.9, 5.807], [6.117, 7.909, 5.427], [4.886, 5.163, 11.218], [0.992, 3.598, 7.001], [3.963, 4.283, 10.216], [8.722, 7.001, 5.598], [10.438, 7.299, 10.48], [6.251, 1.048, 8.574], [8.091, 9.01, 7.881], [5.271, 4.368, 12.548], [3.432, 8.661, 8.453], [2.755, 0.479, 10.736], [3.209, 2.667, 14.12], [0.709, 1.144, 8.448], [7.542, 3.534, 10.842], [4.889, 4.062, 7.58], [9.432, 6.218, 11.078], [2.571, 5.163, 8.281], [4.986, 8.916, 6.052], [10.384, 9.021, 12.596], [1.685, 0.195, 9.464], [6.462, 0.813, 14.731], [0.806, 8.001, 5.56], [0.138, 6.085, 7.225], [6.625, 2.439, 6.43], [8.498, 1.543, 15.99], [7.599, 0.973, 10.966], [8.495, 6.97, 12.156], [7.885, 2.273, 13.249], [8.648, 5.719, 9.786], [3.374, 7.665, 12.646], [2.778, 10.134, 8.446], [0.658, 8.458, 11.3], [1.266, 2.675, 8.336], [3.678, 4.028, 8.647], [6.469, 0.862, 6.95], [10.239, 4.929, 11.645], [3.914, 9.824, 10.967], [9.49, 5.82, 14.205], [7.447, 4.266, 8.21], [7.717, 10.283, 6.894], [4.834, 8.659, 7.659], [3.55, 8.438, 5.366], [6.735, 0.193, 9.873], [1.484, 5.181, 7.055], [7.299, 7.582, 7.644], [1.483, 3.116, 12.293], [7.688, 9.475, 9.376], [8.276, 0.879, 18.5], [5.354, 0.035, 6.025], [4.363, 6.596, 11.831], [2.321, 7.546, 5.988], [10.771, 8.574, 15.067], [5.451, 6.269, 16.41], [3.954, 4.336, 22.23], [6.399, 7.83, 22.277], [8.028, 4.236, 18.542], [6.719, 6.078, 20.465], [7.836, 0.83, 20.745], [2.626, 6.136, 16.761], [3.998, 6.075, 20.269], [0.791, 3.734, 14.808], [2.768, 7.953, 18.542], [9.253, 9.578, 20.268], [7.836, 4.329, 20.751], [9.207, 7.83, 22.226], [3.953, 0.831, 22.22], [2.587, 7.827, 20.747], [6.394, 0.826, 22.27], [1.637, 4.127, 17.13], [5.386, 0.777, 18.425], [5.944, 2.563, 16.724], [8.992, 7.716, 13.931], [8.016, 6.211, 16.76], [9.2, 0.832, 22.222], [1.934, 7.696, 11.936], [1.567, 8.061, 16.715], [10.501, 6.078, 21.854], [8.909, 10.353, 14.012], [2.587, 4.329, 20.751], [5.252, 9.576, 21.849], [6.718, 2.58, 20.463], [1.473, 9.579, 20.467], [6.75, 4.56, 16.791], [0.621, 2.215, 17.242], [6.398, 4.325, 22.281], [10.547, 7.699, 17.99], [9.246, 2.583, 20.269], [5.25, 6.077, 21.857], [2.584, 0.83, 20.75], [3.997, 2.586, 20.27], [9.442, 5.984, 18.146], [7.839, 7.828, 20.751], [4.385, 2.582, 18.192], [1.468, 6.078, 20.46], [2.775, 9.754, 16.573], [6.324, 4.396, 14.866], [5.324, 7.82, 18.427], [9.299, 2.657, 17.873], [9.205, 4.336, 22.227], [4.0, 9.576, 20.264], [1.467, 2.579, 20.46], [0.517, 10.141, 17.402], [3.548, 7.214, 14.154], [2.873, 4.318, 18.652], [10.593, 4.293, 18.448], [9.384, 9.458, 18.188], [8.088, 9.443, 16.686], [10.5, 9.577, 21.856], [4.118, 6.181, 18.112], [1.149, 7.826, 22.277], [1.143, 0.83, 22.278], [5.249, 2.578, 21.856], [5.3, 4.474, 18.235], [1.148, 4.326, 22.277], [8.072, 7.805, 18.662], [3.956, 7.829, 22.219], [4.158, 9.581, 18.136], [10.498, 2.579, 21.854], [6.768, 7.87, 16.942], [2.838, 0.802, 18.665], [6.741, 0.62, 16.873], [6.723, 9.577, 20.457], [9.246, 6.08, 20.268], [1.84, 0.854, 17.183], [7.172, 7.682, 14.674], [5.534, 9.516, 16.593], [8.942, 3.92, 16.14], [5.322, 2.698, 14.092], [10.652, 10.086, 14.046], [2.993, 2.48, 16.768], [10.766, 5.664, 16.393], [3.923, 9.206, 12.455], [5.548, 6.264, 14.12]]}, "notes_on_the_results": {"known_limit": "Where our DFT code holds a lanthanide's 4f shell in the core, it uses pslibrary's PAW files with an added f projector. That projector was set by agreement with VASP, so a repeat in VASP isn't wholly independent. "}, "run_times": ["melt and quench of 2 cells with the learned potential PET-MAD, 64 runs (154 atoms): 1,965 to 4,939 s each on 4 vCPUs (AMD EPYC, Intel Xeon).", "r²SCAN relaxation in our DFT code, 126 runs (154 atoms): 100 to 594 s each on 16 vCPUs (AMD EPYC, Intel Xeon).", "HSE06 single point in our DFT code, 4 runs (154 atoms): 413 to 609 s each on 16 vCPUs (AMD EPYC)."]}